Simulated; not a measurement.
{"formula": "TlAuTc2O8", "space_group": "C2/m", "property": "relaxed structure and formation energy", "method": {"name": "r²SCAN+rVV10", "program": "our DFT code", "known_error": "On layered crystals in our tests, it missed measured formation enthalpies by 0.08 eV per atom and volumes by 1.9% on average. Its competing phases and elements may have used any of our builds. Put on one zero, their energies agreed within 0.13 meV per atom in nine of ten, but about one magnetic run in fifty ended in another state."}, "notes": ["The values with spin–orbit coupling rest on a further run, with no atom moved. All the others leave it out. In our tests on six compounds, our DFT code and VASP differed by 0.01 eV per atom on average in the coupling's effect on the formation energy.", "The hull is built from a list of measured and predicted phases of these elements, in the same method. Most of those were relaxed by a learned potential and then loosely by DFT, which in a few left the potential's cell as it was.", "In our tests the cohesive energies of 22 transition metals missed by 0.4 eV per atom on average, and a compound carries its elements' errors in proportion.", "Without spin–orbit coupling, which lowers free atoms of Tl, Pb, Bi and Po, the cohesive energy is too high.", "The density takes Tc's mass number as 98.", "A label such as O1 counts that element's sites, in the structure's order.", "The formation energy is relative to hcp Tl, fcc Au, hcp Tc and O₂ molecules.", "Our list of phases has no other structure of this formula, so none was compared.", "Technetium has no stable isotope, so this crystal is radioactive.", "With spin–orbit coupling a gap in r²SCAN+rVV10 is usually too narrow, so it needn't be nearer the real one than the gap without."], "caution": "Some of these results are doubtful; see the notes after them.", "structure": {"cell": {"a": 10.956, "b": 5.568, "c": 6.776, "beta": 113.43}, "sites": [["Tl", "2a", 0, 0, 0], ["Au", "2d", 0, 0.5, 0.5], ["Tc", "4i", 0.2099, 0, 0.6883], ["O", "4i", 0.1775, 0, 0.4182], ["O", "4i", 0.3776, 0, 0.8306], ["O", "8j", 0.1351, 0.2489, 0.7494]], "relaxed_in": "r²SCAN+rVV10", "before_relaxation": {"source": "a calculated one from the Alexandria database", "space_group": "C2/m", "cell": {"a": 11.952, "b": 5.877, "c": 7.174, "beta": 116.24}, "sites": [["Tl", "2a", 0, 0, 0], ["Au", "2d", 0, 0.5, 0.5], ["Tc", "4i", 0.1996, 0, 0.6766], ["O", "4i", 0.1738, 0, 0.4175], ["O", "4i", 0.3585, 0, 0.8363], ["O", "8j", 0.1275, 0.2416, 0.724]]}}, "values": {"formation_energy_eV_per_atom": -1.191, "energy_above_hull_meV_per_atom": 75, "cohesive_energy_eV_per_atom": 4.71, "band_gap_eV": 0.88, "gap_is_direct": false, "least_direct_gap_eV": 0.92, "density_g_per_cm3": 6.35, "volume_Å3_per_atom": 15.8, "magnetic_order": "none", "formation_energy_with_spin_orbit_eV_per_atom": -1.168, "band_gap_with_spin_orbit_eV": 0.78, "least_direct_gap_with_spin_orbit_eV": 0.81, "dimensions_of_bonding": 3, "is_polar": false, "nearest_neighbours_Å": {"Tc–O": 1.7, "Au–O": 2.24, "Tl–O": 2.73}, "neighbours": {"Tl": "10 O (2 at 2.73, 4 at 3.00 and 4 at 3.11 Å)", "Au": "4 O at 2.24 Å [AuO₄ square, angles 77 to 103°]", "Tc": "4 O (1 at 1.70, 1 at 1.72 and 2 at 1.74 Å) [TcO₄ tetrahedron, angles 105 to 112°]", "O1": "1 Tc at 1.72 Å and 1 Tl at 2.73 Å (Tc–O–Tl 150°)", "O2": "1 Tc at 1.70 Å and 2 Tl at 3.11 Å", "O3": "1 Tc at 1.74 Å, 1 Au at 2.24 Å (Tc–O–Au 123°) and 1 Tl at 3.00 Å"}, "shortest_distances_of_other_pairs_Å": {"Au–Tc": 3.51, "Tl–Tc": 3.69}, "lowest_mixture_of_other_formulas": [{"formula": "TlTcO4", "space_group": "P2_1/c", "share_of_atoms": 0.5, "formation_energy_eV_per_atom": -1.47, "structure_is_by_analogy": true}, {"formula": "Tc2O7", "space_group": "Pbca", "share_of_atoms": 0.375, "formation_energy_eV_per_atom": -1.387, "structure_is_from": "the Materials Project"}, {"formula": "Au2O3", "space_group": "Fdd2", "share_of_atoms": 0.069, "formation_energy_eV_per_atom": -0.173, "structure_is_from": "the Materials Project"}, {"formula": "Au", "share_of_atoms": 0.056}], "energy_above_that_mixture_meV_per_atom": 75}, "notes_on_the_results": {"notes": ["DFT reaches this structure both by itself and after a learned potential has taken the relaxation's first steps. No distortion of lower symmetry was looked for, except any that an order of spins or orbitals brings, so the crystal may be unstable against one.", "Through its 10 O, Tl shares edges with 2 Tl and 2 Tc, and corners with 4 Au and 6 Tc. Through its 4 O, Au shares corners with 4 Tl and 4 Tc. Through its 4 O, Tc shares an edge with 1 Tl, and corners with 3 Tl and 2 Au.", "No moments survive from a start with parallel spins.", "The band gap is indirect, from the zone-boundary point k = (0.5, 0.5, −0.5) to a point near k = (0, 0.44, 0.5). The least direct gap lies at a point near k = (0, 0.48, 0.5). Here k is in the reciprocal axes of the conventional cell.", "In our tests on compounds of Rh, Ir, Pd, Pt or Au with oxygen or a halogen, so narrow a gap in r²SCAN+rVV10 was typically 45 to 65% narrower than HSE06's, which may itself be too wide."]}, "run_times": {"relaxation_and_ground_state": ["The learned potential PET-MAD, first guess at the structure, which DFT may not use (12 atoms): 14 s on 4 vCPUs (AMD EPYC).", "Our DFT code, r²SCAN+rVV10 single point, 3 runs (12 atoms): from 5 s (60 k-points) to 12 s (48 k-points, spin-polarised) on 4 vCPUs, summing to 29 s.", "Our DFT code, r²SCAN+rVV10 single point, 2 runs (12 atoms, 240 k-points): 5 to 8 s each on 16 vCPUs.", "Our DFT code, r²SCAN+rVV10 relaxation, 5 runs (12 atoms): from 5 s (48 k-points, 2 steps) to 19 s (48 k-points, 9 steps) on 16 vCPUs (Intel Xeon), summing to 60 s.", "Our DFT code, r²SCAN+rVV10 single point with band energies, 2 runs (12 atoms, 120 k-points): 18 s (bands at 166 k-points) and 21 s (bands at 31 k-points) on 16 vCPUs (Intel Xeon).", "Our DFT code, r²SCAN+rVV10+SOC single point with band energies, 2 runs (12 atoms, 60 k-points): 8 s (with a search for the band edges over many further k-points) and 12 s (bands at 13 k-points) on 16 vCPUs.", "Together these used 38 vCPU-minutes."]}}